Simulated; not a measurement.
{"material": "amorphous SiO₂/largely crystalline HfO₂ with an oxide layer of 75% Mo and 25% Tc", "family": "dipole layers between amorphous silica and largely crystalline hafnia", "design": {"dopant": "Tc", "codopant": "Mo", "share": 75}, "added_cations_1e14_per_cm2": {"Mo": 5.44, "Tc": 1.81}, "method": "Learned potentials made this structure. NEP89 quenched the two films, and PET-MAD relaxed them, and then, with every mass set to 25 u, melted the middle of the stack at 5000 K, held it at 3200 K for 4.5 ps, cooled it to 1400 K in 9 ps and then to 100 K, and relaxed it. r²SCAN at 500 eV (PAW, Γ point, dipole correction) then relaxed it for up to 12 steps, towards 0.12 eV/Å. Atoms tagged 0 stayed where the potentials put them, and those tagged 2 moved as one body. The undoped stacks' and crystalline oxides' values were calculated beforehand in the DFT code, with the same PAW files. A threshold shift is the vacuum step of a blank, which is the same stack with a layer of HfO₂, less this stack's. In trials with Tc alone, no chain of bonds joined the silica to the hafnia in 8 of 11 cells. The shift of such a cell is that of two separate faces with the oxide between them, and not of a bonded gate stack.", "check_against_measurements": "This method missed its check: for six elements, differences between mean shifts were 0.32 V off, where 0.25 was allowed and predicting no change gives 0.44. That supports a large change's direction, and not its size. The other quantities are unchecked. No measured shift was compared for Mo. No measured shift was compared for Tc.", "limits": "There is no silicon channel, gate metal or fixed charge, and the layer was put at the interface by hand. The potentials have no explicit long-range electrostatics. PET-MAD's energies favour large dipoles more than r²SCAN's do, so it probably exaggerates differences between layers. The slab's free faces can set its gap. The melt's height is fixed by an assumed volume for each oxide, which the added thickness mostly repeats.", "note": "This is one small glass. Its step scatters from glass to glass by 0.6 to 1.2 V, depending on the layer, so only the mean of many is a prediction. A state's shares are as the DFT code divides it among the atoms, and another division would give other shares.", "zero_of_the_shifts": "The blank only adds HfO₂ to HfO₂, which should shift nothing, yet its vacuum step lies 0.26 ± 0.05 V from that of the stack with no layer, for an unknown cause. So the zero of these shifts is unsure by about that much, and those from the blank were mostly more negative than the measured ones.", "r2SCAN": {"vacuum_step_hafnia_less_silica_eV": -1.739, "slab_gap_eV": 1.917, "highest_filled_state_shares": {"O": 0.96, "Si": 0.0, "Hf": 0.02, "Mo": 0.02, "Tc": 0.0}, "lowest_empty_state_shares": {"O": 0.45, "Si": 0.01, "Hf": 0.02, "Mo": 0.04, "Tc": 0.49}, "threshold_shift_V": 0.154, "largest_force_left_eV_per_angstrom": 0.089, "dopants": {"Mo": {"effective_coordination_number": 4.64, "oxygen_bond_angstrom": 1.843, "share_of_its_oxygens_on_Si": 0.04, "share_of_its_oxygens_on_Hf": 0.56}, "Tc": {"effective_coordination_number": 4.08, "oxygen_bond_angstrom": 1.741, "share_of_its_oxygens_on_Si": 0.11, "share_of_its_oxygens_on_Hf": 0.33}}, "Si_O_Si_bridges": 47, "oxygens_on_one_Si": 2, "O_O_bonds": 0}, "structure_from_the_learned_potentials": {"cell_angstrom": [10.5, 10.5, 31.0], "elements": "O O Si O O O O Si O O O Si O O O Si O Si Si O O O O O O O Si O Si Si O O O Si O O Si O Si O Si O O O O Si O O Si O Si O O O O Si O O Si O O Si Si O O Si Si O Si Si O O O Hf O Hf O Hf Hf Hf Hf Hf O O O O O Hf O O O O O O O Hf O Hf O Hf O Hf O O Hf O Hf O Hf O O O Hf O O O O Hf O O O O O Hf O Hf Hf O O O Hf O Hf O O O O Hf O Hf O O O O Mo O O Mo O O O O O O O O O Mo O O O Tc O O O O O Tc O Mo O O O Mo O Mo O", "tags": "011101100111100111110100110110010101000001100110000011000111101100001101111222121222221211121211222122211122121111222122121211211211111122222121111111111111111111111111111111111", "positions_angstrom": [[8.967, 6.445, 8.155], [8.394, 8.553, 15.467], [1.374, 3.399, 11.935], [5.025, 6.734, 9.745], [9.405, 0.626, 8.041], [8.729, 6.306, 12.391], [9.224, 4.827, 10.278], [9.169, 3.607, 6.286], [5.308, 5.463, 5.328], [5.589, 3.322, 13.217], [7.653, 8.913, 12.389], [7.637, 7.392, 11.838], [3.772, 7.847, 11.754], [7.286, 8.563, 7.919], [1.901, 3.538, 7.568], [1.46, 0.71, 11.272], [8.503, 0.088, 10.56], [2.036, 4.362, 8.959], [9.628, 10.335, 9.427], [2.984, 9.342, 9.667], [4.008, 9.13, 7.408], [3.628, 4.693, 9.075], [6.119, 5.39, 7.76], [0.86, 5.498, 8.829], [4.603, 10.419, 11.412], [7.027, 1.203, 12.266], [3.455, 10.267, 8.404], [7.537, 2.083, 14.549], [3.377, 9.32, 11.255], [6.698, 5.622, 6.208], [3.082, 10.198, 5.246], [0.503, 0.26, 10.083], [2.336, 0.606, 7.58], [8.082, 10.467, 12.126], [7.866, 4.524, 5.861], [0.779, 1.89, 12.139], [9.377, 0.523, 6.414], [7.292, 7.122, 5.853], [1.704, 3.716, 5.966], [3.676, 7.601, 5.113], [1.979, 0.696, 5.985], [2.069, 9.911, 12.049], [6.172, 6.833, 12.176], [3.804, 6.419, 7.292], [4.608, 0.813, 8.926], [4.377, 3.655, 12.176], [8.126, 3.687, 12.438], [8.884, 2.026, 5.962], [8.414, 7.812, 8.83], [9.402, 3.874, 7.872], [4.685, 5.792, 8.484], [0.396, 0.261, 5.837], [1.611, 3.683, 10.352], [2.842, 3.384, 12.667], [2.661, 4.949, 5.403], [9.754, 5.168, 8.776], [0.123, 4.007, 5.604], [0.208, 4.432, 12.43], [7.064, 2.621, 13.082], [4.288, 5.206, 11.771], [7.765, 7.459, 10.239], [7.172, 8.71, 6.285], [9.196, 4.806, 11.905], [4.857, 2.687, 10.926], [8.358, 9.813, 5.916], [4.127, 9.036, 5.791], [3.829, 6.07, 5.71], [2.122, 2.226, 5.409], [4.806, 6.661, 11.357], [4.317, 1.244, 10.475], [5.762, 9.239, 5.619], [9.692, 8.766, 9.043], [2.076, 9.841, 20.249], [2.052, 0.627, 21.757], [3.814, 3.457, 18.664], [3.83, 9.432, 24.353], [0.329, 5.55, 25.833], [2.078, 1.595, 25.456], [5.57, 0.654, 21.762], [7.326, 4.188, 24.363], [5.646, 5.967, 21.784], [2.079, 6.847, 25.461], [9.069, 5.598, 23.881], [7.331, 7.996, 25.887], [9.066, 0.347, 23.87], [0.328, 7.993, 25.883], [3.836, 9.764, 22.214], [0.328, 4.184, 24.358], [7.344, 9.754, 22.156], [0.249, 7.044, 21.881], [9.123, 10.088, 20.168], [5.581, 8.317, 24.072], [9.056, 4.564, 20.253], [2.077, 5.597, 23.877], [5.57, 9.89, 20.237], [9.147, 8.05, 17.583], [7.326, 2.743, 25.885], [7.328, 9.434, 24.353], [9.075, 3.071, 24.069], [9.07, 5.883, 21.752], [9.078, 8.317, 24.069], [0.327, 9.433, 24.354], [7.323, 0.301, 25.827], [8.925, 2.855, 17.615], [3.875, 8.494, 20.545], [7.311, 1.82, 21.801], [9.074, 1.597, 25.455], [5.577, 3.071, 24.071], [2.071, 5.954, 21.793], [5.58, 5.6, 23.879], [10.328, 9.35, 16.594], [2.24, 2.157, 20.281], [0.406, 8.523, 20.463], [7.045, 7.204, 18.222], [3.83, 0.298, 25.826], [2.08, 3.068, 24.066], [0.329, 2.741, 25.878], [7.277, 8.59, 20.42], [5.576, 0.348, 23.867], [3.829, 7.992, 25.883], [7.333, 4.495, 22.174], [2.079, 8.318, 24.069], [5.858, 5.904, 16.215], [5.58, 6.847, 25.466], [9.196, 0.136, 13.309], [0.332, 3.343, 20.439], [5.576, 1.594, 25.456], [3.782, 1.81, 22.086], [3.806, 4.368, 22.211], [0.32, 0.3, 25.826], [7.277, 3.341, 20.361], [9.066, 7.576, 19.848], [9.097, 0.752, 21.778], [2.128, 7.378, 20.332], [2.167, 1.928, 17.072], [5.306, 2.222, 20.342], [7.325, 5.551, 25.843], [9.077, 6.848, 25.465], [3.825, 2.74, 25.885], [3.828, 4.184, 24.36], [2.075, 0.345, 23.873], [9.149, 2.099, 20.06], [3.828, 5.55, 25.835], [2.402, 5.816, 18.087], [1.21, 0.477, 16.851], [0.588, 7.925, 18.36], [2.47, 4.207, 16.023], [8.563, 0.832, 18.396], [3.886, 8.133, 18.433], [7.447, 7.073, 21.885], [2.338, 9.721, 17.253], [0.119, 8.292, 13.946], [7.096, 1.644, 18.867], [0.315, 4.51, 22.185], [2.52, 7.442, 15.998], [0.347, 1.821, 21.895], [8.864, 6.177, 16.825], [9.734, 9.468, 14.734], [10.146, 3.043, 15.164], [7.75, 4.26, 15.782], [2.71, 1.4, 10.514], [7.144, 5.751, 17.267], [0.702, 3.676, 18.391], [5.608, 7.413, 20.343], [3.855, 6.972, 22.054], [5.465, 4.583, 20.376], [2.183, 4.555, 20.389], [8.662, 2.794, 15.878], [0.034, 0.793, 18.253], [2.38, 7.608, 17.657], [8.46, 0.89, 16.496], [0.301, 9.756, 22.19], [6.957, 4.425, 18.35], [2.33, 3.976, 17.682], [7.902, 9.593, 18.197], [3.786, 3.22, 20.664], [0.698, 0.443, 15.114]]}, "structure_after_r2SCAN": {"cell_angstrom": [10.5, 10.5, 31.0], "elements": "O O Si O O O O Si O O O Si O O O Si O Si Si O O O O O O O Si O Si Si O O O Si O O Si O Si O Si O O O O Si O O Si O Si O O O O Si O O Si O O Si Si O O Si Si O Si Si O O O Hf O Hf O Hf Hf Hf Hf Hf O O O O O Hf O O O O O O O Hf O Hf O Hf O Hf O O Hf O Hf O Hf O O O Hf O O O O Hf O O O O O Hf O Hf Hf O O O Hf O Hf O O O O Hf O Hf O O O O Mo O O Mo O O O O O O O O O Mo O O O Tc O O O O O Tc O Mo O O O Mo O Mo O", "tags": "011101100111100111110100110110010101000001100110000011000111101100001101111222121222221211121211222122211122121111222122121211211211111122222121111111111111111111111111111111111", "positions_angstrom": [[8.967, 6.445, 8.155], [8.923, 9.002, 15.569], [1.412, 3.446, 11.923], [5.042, 6.748, 9.737], [9.405, 0.626, 8.041], [8.772, 6.365, 12.39], [9.223, 4.851, 10.274], [9.169, 3.607, 6.286], [5.308, 5.463, 5.328], [5.63, 3.345, 13.244], [7.811, 8.977, 12.438], [7.687, 7.468, 11.853], [3.768, 7.853, 11.746], [7.286, 8.563, 7.919], [1.901, 3.538, 7.568], [1.483, 0.754, 11.253], [8.535, 0.186, 10.595], [2.04, 4.37, 8.95], [9.634, 10.366, 9.439], [2.986, 9.354, 9.672], [4.008, 9.13, 7.408], [3.631, 4.699, 9.081], [6.119, 5.39, 7.76], [0.86, 5.498, 8.829], [4.624, 10.427, 11.407], [7.153, 1.237, 12.487], [3.455, 10.267, 8.404], [7.648, 2.482, 14.694], [3.388, 9.334, 11.257], [6.698, 5.622, 6.208], [3.082, 10.198, 5.246], [0.523, 0.293, 10.074], [2.336, 0.606, 7.58], [8.21, 10.534, 12.18], [7.866, 4.524, 5.861], [0.821, 1.938, 12.133], [9.377, 0.523, 6.414], [7.292, 7.122, 5.853], [1.704, 3.716, 5.966], [3.676, 7.601, 5.113], [1.979, 0.696, 5.985], [2.086, 9.956, 12.038], [6.196, 6.976, 12.19], [3.804, 6.419, 7.292], [4.608, 0.813, 8.926], [4.436, 3.675, 12.177], [8.166, 3.759, 12.423], [8.884, 2.026, 5.962], [8.414, 7.812, 8.83], [9.402, 3.874, 7.872], [4.685, 5.792, 8.484], [0.396, 0.261, 5.837], [1.622, 3.686, 10.338], [2.886, 3.442, 12.651], [2.661, 4.949, 5.403], [9.754, 5.168, 8.776], [0.123, 4.007, 5.604], [0.253, 4.499, 12.404], [7.139, 2.728, 13.153], [4.411, 5.222, 11.764], [7.77, 7.5, 10.253], [7.172, 8.71, 6.285], [9.24, 4.872, 11.892], [4.912, 2.678, 10.949], [8.358, 9.813, 5.916], [4.127, 9.036, 5.791], [3.829, 6.07, 5.71], [2.122, 2.226, 5.409], [4.851, 6.705, 11.354], [4.341, 1.254, 10.472], [5.762, 9.239, 5.619], [9.675, 8.789, 9.082], [2.599, 10.585, 20.164], [2.591, 1.421, 21.634], [4.354, 4.154, 18.518], [4.369, 10.275, 24.237], [0.868, 6.394, 25.717], [2.616, 2.439, 25.341], [6.118, 1.451, 21.64], [7.865, 5.031, 24.247], [6.156, 6.732, 21.662], [2.618, 7.691, 25.345], [9.607, 6.442, 23.766], [7.869, 8.839, 25.772], [9.605, 1.191, 23.754], [0.867, 8.837, 25.768], [4.366, 10.606, 22.096], [0.867, 5.028, 24.243], [7.902, 10.576, 22.024], [0.8, 7.848, 21.829], [9.792, 10.83, 20.055], [6.12, 9.161, 23.957], [9.569, 5.324, 20.124], [2.616, 6.44, 23.762], [6.082, 10.643, 20.159], [9.606, 8.638, 17.572], [7.864, 3.586, 25.77], [7.866, 10.277, 24.238], [9.614, 3.915, 23.954], [9.588, 6.706, 21.594], [9.616, 9.161, 23.954], [0.866, 10.276, 24.239], [7.861, 1.144, 25.712], [9.395, 3.442, 17.439], [4.404, 9.272, 20.432], [7.863, 2.618, 21.703], [9.613, 2.44, 25.34], [6.115, 3.914, 23.956], [2.604, 6.731, 21.678], [6.118, 6.443, 23.764], [10.696, 10.081, 16.694], [2.804, 2.902, 20.148], [0.932, 9.278, 20.396], [7.546, 7.753, 18.106], [4.368, 1.141, 25.71], [2.618, 3.912, 23.951], [0.867, 3.584, 25.763], [7.771, 9.345, 20.346], [6.114, 1.192, 23.752], [4.367, 8.836, 25.768], [7.852, 5.294, 22.03], [2.617, 9.162, 23.953], [6.469, 6.514, 15.995], [6.118, 7.69, 25.35], [9.436, 0.238, 13.255], [0.857, 4.124, 20.298], [6.115, 2.437, 25.34], [4.32, 2.666, 21.999], [4.369, 5.211, 22.107], [0.859, 1.144, 25.71], [7.8, 4.087, 20.252], [9.57, 8.245, 19.895], [9.661, 1.54, 21.654], [2.654, 8.116, 20.199], [2.612, 2.634, 16.825], [5.847, 2.965, 20.22], [7.864, 6.394, 25.728], [9.616, 7.692, 25.35], [4.364, 3.584, 25.77], [4.367, 5.028, 24.244], [2.614, 1.189, 23.758], [9.69, 2.848, 19.943], [4.367, 6.394, 25.719], [2.991, 6.457, 18.009], [1.657, 1.142, 16.742], [1.053, 8.52, 18.321], [3.103, 4.956, 15.893], [9.111, 1.438, 18.328], [4.377, 8.876, 18.352], [7.931, 7.858, 21.843], [2.748, 10.438, 17.268], [0.685, 8.704, 14.158], [7.664, 2.215, 18.863], [0.844, 5.33, 22.037], [2.934, 8.157, 15.99], [0.895, 2.632, 21.776], [9.434, 6.69, 16.837], [10.243, 9.932, 14.762], [10.415, 3.264, 14.91], [8.313, 4.858, 15.55], [2.741, 1.44, 10.516], [7.687, 6.327, 17.121], [1.237, 4.437, 18.255], [6.138, 8.157, 20.206], [4.383, 7.794, 21.942], [5.951, 5.324, 20.25], [2.75, 5.288, 20.305], [8.973, 3.278, 15.749], [0.569, 1.625, 18.159], [2.865, 8.22, 17.663], [8.888, 1.366, 16.484], [0.846, 10.573, 22.096], [7.43, 4.975, 18.17], [2.891, 4.577, 17.521], [8.373, 10.139, 18.317], [4.332, 3.997, 20.591], [1.158, 0.869, 14.986]]}, "run_times": ["melt and quench of 2 cells with the learned potential PET-MAD, 64 runs (177 atoms): 2,484 to 8,202 s each on 4 vCPUs (AMD EPYC, Intel Xeon).", "r²SCAN relaxation, 128 runs (177 atoms): 149 to 1,150 s each on 16 vCPUs (AMD EPYC, Intel Xeon).", "HSE06 single point, 4 runs (177 atoms): 838 to 1,922 s each on 16 vCPUs (AMD EPYC, Intel Xeon)."]}